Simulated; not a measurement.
{"formula": "SrCoN", "space_group": "Pnma", "property": "plasma frequency and Fermi velocity", "method": {"name": "r²SCAN", "program": "The DFT code and BoltzTraP2 26.3.1", "known_error": "In our tests on 28 metals, its plasma frequencies missed the measured ones by 13% in the median and were mostly too high, most of all in the magnets Fe and FeSn, at 1.7 and 2.6 times the measured."}, "notes": ["BoltzTraP2 interpolated the bands from 1110 irreducible k-points. The sums over the Fermi surface are at 300 K, without spin–orbit coupling. The plasma frequency is Drude's, unscreened. All electrons are taken to have one mean free path λ, which isn't calculated. Correlations that make electrons heavier are left out.", "These are the figures of the magnetic order that is given, and can change much with that order.", "The remaining notes are on the crystal's structure and ground state.", "r²SCAN can give a metal moments that are too large, or that the real one lacks, and can choose the wrong order."], "caution": "Some of these results are doubtful; see the notes after them.", "structure": {"cell": {"a": 9.004, "b": 4.584, "c": 5.309}, "sites": [["Sr", "4c", 0.1586, 0.25, 0.4839], ["Co", "4a", 0, 0, 0], ["N", "4c", 0.419, 0.25, 0.7313]], "relaxed_in": "r²SCAN", "starting_structure": "a calculated one from the Alexandria database"}, "values": {"plasma_frequency_eV": 2.88, "rms_fermi_velocity_1e5_m_per_s": 5.06, "resistivity_times_mean_free_path_1e-16_ohm_m2": 30.7, "lowest_plasma_frequency_eV": 0.29, "highest_plasma_frequency_eV": 4.97, "resistivity_times_mean_free_path_along_best_axis_1e-16_ohm_m2": 10.4, "resistivity_times_mean_free_path_along_worst_axis_1e-16_ohm_m2": null, "spin_polarisation_of_current_percent": -12}, "ground_state": {"method": "r²SCAN", "program": "dft", "energy_above_hull_meV_per_atom": 31, "magnetic_order": "ferromagnetic"}, "notes_on_the_results": {"notes": ["The plasma frequency is 4.97 eV along b, 0.41 along c and 0.29 along a, with a root mean square of 2.88.", "The resistivity times λ is 10.4 × 10⁻¹⁶ Ω m² along b, 1300 along c and 2900 along a, with a harmonic mean of 30.7. A product of over 999 isn't given as a value, since it is only rough, and the k-mesh's noise can make it far too low.", "The mean plasma frequency is 1.91 eV for the majority spin and 2.16 eV for the minority spin, which add in squares. In these sums the two spins have 0.05 and 0.17 states per eV and atom, with root-mean-square velocities of 6.91 and 4.32 × 10⁵ m/s. With one relaxation time, the current's spin polarisation is 12%, in favour of the minority spin.", "Its free electrons move almost only along one direction. Such a metal often opens a gap by a Peierls distortion, which needs a larger cell or less symmetry than the relaxation allows.", "The remaining notes are on the crystal's structure and ground state.", "The crystal lies 31 meV per atom above another structure of this formula, one from our own calculations in space group P4/mmm.", "Without a U, r²SCAN may turn an insulating nitride with moments into a metal: in our tests HSE06 opened a gap of over 0.3 eV in 12 of 40 such metals."]}, "run_times": {"this_property": ["r²SCAN single point with band energies, 8 runs (12 atoms, 392 k-points, spin-polarised): from 21 s (bands at 72 k-points) to 38 s (bands at 555 k-points) on 16 vCPUs (AMD EPYC), summing to 3.9 min.", "BoltzTraP2, band interpolation and Boltzmann transport, 4 runs (12 atoms, 6 bands): from 3 s (72 irreducible k-points) to 9 s (1,110 irreducible k-points) on 4 vCPUs (AMD EPYC), summing to 20 s.", "Together these used 63 vCPU-minutes."]}}